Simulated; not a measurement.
{"step": "Ru(C2H5)(CO)* → Ru(C2H5)* + CO*", "face": "Ru(10-15)", "about": "Part of a network of reactions for the thermal atomic layer deposition of Ru on itself. The slab was cut from the crystal at rev-vdW-DF2's lattice (a = 2.711, c = 4.276 Å), and is 7.2 Å thick, with its lowest 50% of atoms held. It has narrow (0001) terraces, between steps of both close-packed sorts. In rev-vdW-DF2's tests of this slab with Cl, CO and an adatom, a finer k-mesh than the energies' moved an energy of adsorption by up to 0.01 eV (0.6%), a wider cell (where the site was the same) by 0.01 eV (0.6%), and more held layers by 0.13 eV (7.0%), where the percentages are of those energies' mean size.", "method": "Plane-wave PAW DFT in our DFT code. rev-vdW-DF2 made the structures and vibrations, from starts that learned potentials proposed, and r²SCAN+rVV10, optB88-vdW and RPBE are single points on those structures. optB88-vdW is close kin to rev-vdW-DF2, so their agreement shows little, and RPBE has no dispersion, so it binds large fragments too weakly. A star marks what is adsorbed. Each fragment is alone in its cell on a clean face, where a film that grows is crowded and rough. Energies are electronic, with no zero-point energy unless they say so. The slab is Ru80, with its lowest 40 atoms held, in a cell of 1.35 nm² by 25 Å, with a dipole correction. Its k-mesh is 2×2 shifted for structures and 3×3 for energies, which are extrapolated from a Gaussian smearing of 0.2 eV. Each energy had a search for lower electronic states. rev-vdW-DF2's also tested for a magnet, and the other methods have spin only where it found one. Wavenumbers are with the slab held still, so by the reduced mass the stretch of a bond to one of its atoms is too low, by up to about half where that atom is much the lighter. Reactants and products are each at their lowest found, and apart, from runs that aren't among those timed here. Atoms count as bonded within 1.22 times the sum of their covalent radii plus 0.1 Å, and hollows of different stacking aren't told apart.", "search": "The learned potential PET-MAD began 18 scans and 40 guesses with the bonds half made, and refined the lowest, which it also tried at 24 other places. Another learned potential climbed from 32 copies of the lowest tops. DFT tried 4 of the lowest paths, and a lower one may exist. Moves between sites and conformers are taken to be faster than the step. One calculator jumped between all these structures, which is the likely cause of any warning on its trajectory's energy.", "known_errors": ["Against 15 barriers of small molecules on Ru, Rh, Ir and NiAl, derived from measurements (three are those of functionals that match molecular beams, one of them RPBE), the mean absolute error was 0.41 eV (46% of the mean size) in rev-vdW-DF2, 0.50 (55%) in r²SCAN+rVV10, 0.35 (39%) in optB88-vdW and 0.16 (18%) in RPBE. On average rev-vdW-DF2 put the 7 from the gas 0.56 eV (77%) too low, the 5 splittings on the surface 0.29 eV (31%) too low and the 3 recombinations 0.28 eV (22%) too high. In rev-vdW-DF2, 29 differences between them of over 0.2 eV (0.87 on average) were 58% off, and 86% had the right sign. So rev-vdW-DF2 missed our pass mark (0.2 eV and 25%, with differences under 50% off and 85% right in sign). RPBE met it. Trends between faces are barely tested. No measured case had a halogen, a precursor or a large ligand, or was on Mo or a silicide.", "In all 26 whole reactions that were checked against tabulated enthalpies (of metal halides, carbonyls and RuO₄), all four methods put the way from the gaseous precursor to the film too far uphill, by a mean 1.6 to 1.9 eV a molecule (47% to 57% of the mean size). Their spread doesn't show this error, and how it's shared among the steps is unknown.", "A random 162 steps were searched again on PET-MAD alone, about three times as hard and from another seed. In rev-vdW-DF2 its top was over 0.1 eV lower (about 14% of a typical barrier) in 24, and that much higher in 11. Only 10 of the lower ones were converged saddles that lead to the products, and those were at most 0.5 eV lower.", "As a test of the program alone, VASP made r²SCAN+rVV10 single points on the same structures for 1099 steps of smaller fragments without spin. Its barriers differed from our DFT code's by a mean 0.004 eV (0.6% of their mean size), and by at most 0.03."], "outcome": "The top is a saddle that was converged on DFT's forces, with a negative curvature along its mode. DFT relaxations from its two sides gave the structures before and after it. Those could stop at 0.05 eV/Å, so either may be a shelf and no true minimum.", "top_above_the_reactants_eV": {"rev-vdW-DF2": 0.14, "r²SCAN+rVV10": 0.13, "optB88-vdW": 0.15, "RPBE": 0.13, "range": "0.02 eV, 15% of their mean size (0.02 eV without RPBE)"}, "reaction_energy_eV": {"rev-vdW-DF2": -0.27, "r²SCAN+rVV10": -0.35, "optB88-vdW": -0.17, "RPBE": 0.05, "range": "0.40 eV, 190% of their mean size (0.18 eV without RPBE)", "signs": "differ, but only by RPBE's"}, "rates": {"about": "By transition-state theory, at kT/h over the highest in free energy of the top and the two sides, with no tunnelling, diffusion or count of equivalent paths. Where two fragments meet, a constant is per site, and is to be multiplied by both coverages. The adsorbate's atoms vibrate harmonically on a rigid slab, with imaginary modes and those under 50 cm⁻¹ raised to that, which understates the entropy of what is loosely bound.", "°C": [200, 300, 400], "forward": {"rev-vdW-DF2_zero_point_change_to_the_top_eV": -0.02, "rev-vdW-DF2_prefactor_over_the_top_at_300_°C_per_s": "1.0e+13", "log10_rate_constant_per_s": {"rev-vdW-DF2": [11.6, 11.9, 12.1], "r²SCAN+rVV10": [11.8, 12.0, 12.2], "optB88-vdW": [11.5, 11.8, 12.0], "RPBE": [11.8, 12.0, 12.1], "range": [0.3, 0.2, 0.2], "range_without_RPBE": [0.3, 0.2, 0.2]}}, "backward": {"rev-vdW-DF2_zero_point_change_to_the_top_eV": 0.01, "rev-vdW-DF2_prefactor_over_the_top_at_300_°C_per_s": "6.9e+13", "log10_rate_constant_per_s": {"rev-vdW-DF2": [9.2, 10.1, 10.7], "r²SCAN+rVV10": [8.6, 9.5, 10.2], "optB88-vdW": [10.2, 10.9, 11.3], "RPBE": [12.9, 13.1, 13.1], "range": [4.3, 3.6, 2.9], "range_without_RPBE": [1.6, 1.4, 1.1]}}}, "in_rev-vdW-DF2": {"apart": {"Ru(C2H5)(CO)*": "Ru to 5 Ru; C to 2 Ru; H to 1 Ru (×2); C to 1 Ru", "Ru(C2H5)*": "Ru to 5 Ru; C to 2 Ru", "CO*": "C to 3 Ru; O to 2 Ru"}, "along_the_path": {"before": {"eV_against_the_top_on_the_structures_mesh": -0.13, "parting_Ru1–C9_Å": 2.14, "bonded": "Ru to 5 Ru; C to 2 Ru; H to 1 Ru (×2); C to 1 Ru"}, "top": {"eV_against_the_top_on_the_structures_mesh": 0.0, "parting_Ru1–C9_Å": 2.83, "bonded": "Ru to 5 Ru; C to 2 Ru; C to 1 Ru"}, "after": {"eV_against_the_top_on_the_structures_mesh": -0.18, "parting_Ru1–C9_Å": 3.51, "bonded": "Ru to 5 Ru; C to 2 Ru; C to 3 Ru"}}, "at_the_top": {"bonds_to_the_slab_Å": {"Ru1–Ru(s)": [2.49, 2.49, 2.56, 2.56, 2.64], "C2–Ru(s)": [2.37, 2.38], "C9–Ru(s)": [1.9]}, "own_bonds_Å": {"Ru1–C2": 2.15, "C2–H3": 1.15, "C2–H4": 1.15, "C2–C5": 1.54, "C9–O10": 1.18}, "bader_charge_e": -0.49, "bader_charges_e": {"Ru1": 0.19, "C2": -0.32, "C5": 0.01, "C9": 0.7, "O10": -1.11}, "work_function_eV": {"clean": 4.87, "with_it": 4.53}, "d_band_centre_of_the_bonded_atoms_when_clean_eV": -1.45, "largest_move_of_a_slab_atom_Å": 0.17, "wavenumbers_cm-1": "128i 42 58 83 123 155 163 184 195 224 280 333 401 414 624 915 928 951 1196 1219 1281 1350 1416 1439 1813 2455 2474 2909 2966 2990", "structure_Å": "Ru1 0.00 0.00 0.56; C2 1.74 0.19 1.81; H3 2.36 1.16 1.82; H4 2.55 -0.61 1.83; C5 0.96 0.11 3.13; H6 1.63 0.23 4.00; H7 0.21 0.91 3.20; H8 0.45 -0.86 3.24; C9 -2.72 -0.30 1.28; O10 -2.79 -0.31 2.46; Ru(s) 0.00 -1.42 -1.48; Ru(s) -0.30 1.39 -1.48; Ru(s) -2.36 -0.26 -0.59; Ru(s) 2.19 -1.13 -0.12; Ru(s) 1.90 1.57 -0.12"}}, "run_times": ["a search for a fragment's poses with the learned potential PET-MAD (90 atoms): 678 s on 16 vCPUs (AMD EPYC).", "a search for a step's saddles with the learned potential PET-MAD (90 atoms): 616 s on 16 vCPUs (AMD EPYC).", "rev-vdW-DF2 search for a saddle and its ends in our DFT code, with the learned potential PET-MAD choosing the steps, 2 runs (90 atoms): 706 to 8,671 s each on 16 vCPUs (AMD EPYC, Intel Xeon).", "rev-vdW-DF2 relaxation of a slab in our DFT code (80 atoms): 45 s on 16 vCPUs (AMD EPYC).", "rev-vdW-DF2 single point on a slab in our DFT code, with a search for lower electronic states, 3 runs (80 to 90 atoms): 31 to 525 s each on 16 vCPUs (AMD EPYC).", "r²SCAN+rVV10 single point on a slab in our DFT code, with a search for lower electronic states, 2 runs (80 to 90 atoms): 170 to 231 s each on 16 vCPUs (AMD EPYC).", "optB88-vdW single point on a slab in our DFT code, with a search for lower electronic states, 2 runs (80 to 90 atoms): 45 to 228 s each on 16 vCPUs (AMD EPYC, Intel Xeon).", "RPBE single point on a slab in our DFT code, with a search for lower electronic states, 2 runs (80 to 90 atoms): 39 to 137 s each on 16 vCPUs (AMD EPYC, Intel Xeon).", "searches for saddles and their ends with a learned potential, and not DFT (90 atoms): 55 s on one shared H100.", "rev-vdW-DF2 force constants of an adsorbate by finite differences in our DFT code, 2 runs (90 atoms): 805 to 947 s each on 16 vCPUs (AMD EPYC, Intel Xeon)."]}